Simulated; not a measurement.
{"series": "Wet etching by HOCl, as an oxidant, with 3 further water molecules: Ge(SiH₃)–SiH₃, with H or OH on the centre", "what_changes": "the number of OH groups on the centre", "about": "These values are gathered from the members' own records, and the series may have further members that aren't given here. A pair of members is compared in the methods that have both. The methods disagree on it if two put it in opposite orders, each by more than any stated margin, and it's otherwise too close to tell if one is within that margin. Signs are counted likewise. A percentage is null where the mean size is within the margin. Agreement between methods doesn't show that they're right.", "quantities": [{"quantity": "the free-energy barrier at 25 °C, in kJ/mol, as the largest rise from the separate reactants, their complex or an intermediate", "methods_and_checks": ["Each cluster is a free molecule, whose name gives the bond that breaks after a dash, or as atoms 1 and 2 of its SMILES, and one step's rate isn't a film's etch rate. The functionals' values are def2-TZVPD single points by PySCF 2.15.1, in SMD water unless another continuum is named, on B3LYP-D4's structures, which a learned potential proposed, and with B3LYP-D4's vibrations. Any CCSD(T) is Psi4 1.11's DLPNO, with MP2's correction to the basis limit and ωB97M-V's solvation. The separate reactants are the cluster alone, and the etchant with its waters, each at 1 mol/L but for water, which is pure. Every method's barrier is along the path whose top is the lowest found by ωB97M-V, though it may start from a minimum beside that path, and every method's highest free energy is on that same path, which needn't be the lowest by the other methods. These calculations missed their check against measurements. ωB97M-V's barriers are 13 kJ/mol (17%) off on average for molecules in water, and order 49 of 53 clearly different pairs rightly, but its differences are about as far off as the measured ones are large. Against films' etch rates it's 27 kJ/mol (30%) off for Si, Ge and their compounds, and 44 (54%) too low for metals' oxides. It orders only 24 of 35 clear pairs of films rightly, and wrongly makes nitride faster than silica in dilute HF, and Ge slower than Si in H₂O₂.", "The products' complex is the lowest oxidised form that was found, which may lie further steps beyond the last saddle.", "The search sought only the transfer of the oxidant's O, and not of its Cl, which may be much faster."], "members": [{"member": "GeH₂(SiH₃)–SiH₃", "note": "Oxidation in one step.", "ωB97M-V": 103.0, "PBE0-D3(BJ)": 86.5, "r²SCAN-D4": 67.2, "LC-ωPBE-D3(BJ)": 118.5, "ωB97M-V in C-PCM": 118.7}, {"member": "Ge(SiH₃)(OH)₂–SiH₃", "note": "Oxidation in several steps.", "ωB97M-V": 65.6, "PBE0-D3(BJ)": 57.0, "r²SCAN-D4": 50.6, "LC-ωPBE-D3(BJ)": 82.7, "ωB97M-V in C-PCM": 66.8}], "agreement": {"margin": 4.0, "all methods": {"on_each_member's_sign": {"agree": 2, "disagree": 0}, "on_each_pair's_order": {"agree": 1, "disagree": 0}}, "PBE0-D3(BJ) against ωB97M-V": {"on_each_member's_sign": {"agree": 2, "disagree": 0}, "on_each_pair's_order": {"agree": 1, "disagree": 0}, "mean_difference": -12.5, "mean_absolute_difference_as_percent_of_the_mean_size": 14.9, "mean_absolute_difference_in_changes_between_members_as_percent_of_their_mean_size": 21.1}, "r²SCAN-D4 against ωB97M-V": {"on_each_member's_sign": {"agree": 2, "disagree": 0}, "on_each_pair's_order": {"agree": 1, "disagree": 0}, "mean_difference": -25.4, "mean_absolute_difference_as_percent_of_the_mean_size": 30.1, "mean_absolute_difference_in_changes_between_members_as_percent_of_their_mean_size": 55.6}, "LC-ωPBE-D3(BJ) against ωB97M-V": {"on_each_member's_sign": {"agree": 2, "disagree": 0}, "on_each_pair's_order": {"agree": 1, "disagree": 0}, "mean_difference": 16.3, "mean_absolute_difference_as_percent_of_the_mean_size": 19.3, "mean_absolute_difference_in_changes_between_members_as_percent_of_their_mean_size": 4.3}, "ωB97M-V in C-PCM against ωB97M-V": {"on_each_member's_sign": {"agree": 2, "disagree": 0}, "on_each_pair's_order": {"agree": 1, "disagree": 0}, "mean_difference": 8.45, "mean_absolute_difference_as_percent_of_the_mean_size": 10.0, "mean_absolute_difference_in_changes_between_members_as_percent_of_their_mean_size": 38.8}}}, {"quantity": "the path's highest free energy above the separate reactants at 25 °C, in kJ/mol", "methods_and_checks": ["Each cluster is a free molecule, whose name gives the bond that breaks after a dash, or as atoms 1 and 2 of its SMILES, and one step's rate isn't a film's etch rate. The functionals' values are def2-TZVPD single points by PySCF 2.15.1, in SMD water unless another continuum is named, on B3LYP-D4's structures, which a learned potential proposed, and with B3LYP-D4's vibrations. Any CCSD(T) is Psi4 1.11's DLPNO, with MP2's correction to the basis limit and ωB97M-V's solvation. The separate reactants are the cluster alone, and the etchant with its waters, each at 1 mol/L but for water, which is pure. Every method's barrier is along the path whose top is the lowest found by ωB97M-V, though it may start from a minimum beside that path, and every method's highest free energy is on that same path, which needn't be the lowest by the other methods. These calculations missed their check against measurements. ωB97M-V's barriers are 13 kJ/mol (17%) off on average for molecules in water, and order 49 of 53 clearly different pairs rightly, but its differences are about as far off as the measured ones are large. Against films' etch rates it's 27 kJ/mol (30%) off for Si, Ge and their compounds, and 44 (54%) too low for metals' oxides. It orders only 24 of 35 clear pairs of films rightly, and wrongly makes nitride faster than silica in dilute HF, and Ge slower than Si in H₂O₂.", "The products' complex is the lowest oxidised form that was found, which may lie further steps beyond the last saddle.", "The search sought only the transfer of the oxidant's O, and not of its Cl, which may be much faster."], "members": [{"member": "GeH₂(SiH₃)–SiH₃", "ωB97M-V": 103.0, "PBE0-D3(BJ)": 86.5, "r²SCAN-D4": 67.2, "LC-ωPBE-D3(BJ)": 118.5, "ωB97M-V in C-PCM": 118.7}, {"member": "Ge(SiH₃)(OH)₂–SiH₃", "ωB97M-V": 65.6, "PBE0-D3(BJ)": 57.0, "r²SCAN-D4": 50.6, "LC-ωPBE-D3(BJ)": 82.7, "ωB97M-V in C-PCM": 66.8}], "agreement": {"margin": 4.0, "all methods": {"on_each_member's_sign": {"agree": 2, "disagree": 0}, "on_each_pair's_order": {"agree": 1, "disagree": 0}}, "PBE0-D3(BJ) against ωB97M-V": {"on_each_member's_sign": {"agree": 2, "disagree": 0}, "on_each_pair's_order": {"agree": 1, "disagree": 0}, "mean_difference": -12.5, "mean_absolute_difference_as_percent_of_the_mean_size": 14.9, "mean_absolute_difference_in_changes_between_members_as_percent_of_their_mean_size": 21.1}, "r²SCAN-D4 against ωB97M-V": {"on_each_member's_sign": {"agree": 2, "disagree": 0}, "on_each_pair's_order": {"agree": 1, "disagree": 0}, "mean_difference": -25.4, "mean_absolute_difference_as_percent_of_the_mean_size": 30.1, "mean_absolute_difference_in_changes_between_members_as_percent_of_their_mean_size": 55.6}, "LC-ωPBE-D3(BJ) against ωB97M-V": {"on_each_member's_sign": {"agree": 2, "disagree": 0}, "on_each_pair's_order": {"agree": 1, "disagree": 0}, "mean_difference": 16.3, "mean_absolute_difference_as_percent_of_the_mean_size": 19.3, "mean_absolute_difference_in_changes_between_members_as_percent_of_their_mean_size": 4.3}, "ωB97M-V in C-PCM against ωB97M-V": {"on_each_member's_sign": {"agree": 2, "disagree": 0}, "on_each_pair's_order": {"agree": 1, "disagree": 0}, "mean_difference": 8.45, "mean_absolute_difference_as_percent_of_the_mean_size": 10.0, "mean_absolute_difference_in_changes_between_members_as_percent_of_their_mean_size": 38.8}}}, {"quantity": "the free energy of the whole reaction with the neutral reagent, between separate molecules with no explicit water at 25 °C, in kJ/mol", "methods_and_checks": ["Each cluster is a free molecule, whose name gives the bond that breaks after a dash, or as atoms 1 and 2 of its SMILES, and one step's rate isn't a film's etch rate. The functionals' values are def2-TZVPD single points by PySCF 2.15.1, in SMD water unless another continuum is named, on B3LYP-D4's structures, which a learned potential proposed, and with B3LYP-D4's vibrations. Any CCSD(T) is Psi4 1.11's DLPNO, with MP2's correction to the basis limit and ωB97M-V's solvation. The separate reactants are the cluster alone, and the etchant with its waters, each at 1 mol/L but for water, which is pure.", "Against eight measured equilibria, ωB97M-V's net reactions are 28 kJ/mol (109%) too favourable for the four in which HF replaces a borate's OH, and 6 (47%) off on average for the rest."], "members": [{"member": "GeH₂(SiH₃)–SiH₃", "ωB97M-V": -333.6, "PBE0-D3(BJ)": -313.6, "r²SCAN-D4": -326.1, "LC-ωPBE-D3(BJ)": -330.9, "CCSD(T)": -333.9, "ωB97M-V in C-PCM": -334.5}, {"member": "Ge(SiH₃)(OH)₂–SiH₃", "ωB97M-V": -371.7, "PBE0-D3(BJ)": -351.3, "r²SCAN-D4": -367.1, "LC-ωPBE-D3(BJ)": -368.9, "CCSD(T)": -374.7, "ωB97M-V in C-PCM": -375.1}], "agreement": {"margin": 4.0, "all methods": {"on_each_member's_sign": {"agree": 2, "disagree": 0}, "on_each_pair's_order": {"agree": 1, "disagree": 0}}, "PBE0-D3(BJ) against ωB97M-V": {"on_each_member's_sign": {"agree": 2, "disagree": 0}, "on_each_pair's_order": {"agree": 1, "disagree": 0}, "mean_difference": 20.2, "mean_absolute_difference_as_percent_of_the_mean_size": 5.7, "mean_absolute_difference_in_changes_between_members_as_percent_of_their_mean_size": 1.0}, "r²SCAN-D4 against ωB97M-V": {"on_each_member's_sign": {"agree": 2, "disagree": 0}, "on_each_pair's_order": {"agree": 1, "disagree": 0}, "mean_difference": 6.05, "mean_absolute_difference_as_percent_of_the_mean_size": 1.7, "mean_absolute_difference_in_changes_between_members_as_percent_of_their_mean_size": 7.6}, "LC-ωPBE-D3(BJ) against ωB97M-V": {"on_each_member's_sign": {"agree": 2, "disagree": 0}, "on_each_pair's_order": {"agree": 1, "disagree": 0}, "mean_difference": 2.75, "mean_absolute_difference_as_percent_of_the_mean_size": 0.8, "mean_absolute_difference_in_changes_between_members_as_percent_of_their_mean_size": 0.3}, "CCSD(T) against ωB97M-V": {"on_each_member's_sign": {"agree": 2, "disagree": 0}, "on_each_pair's_order": {"agree": 1, "disagree": 0}, "mean_difference": -1.65, "mean_absolute_difference_as_percent_of_the_mean_size": 0.5, "mean_absolute_difference_in_changes_between_members_as_percent_of_their_mean_size": 7.1}, "ωB97M-V in C-PCM against ωB97M-V": {"on_each_member's_sign": {"agree": 2, "disagree": 0}, "on_each_pair's_order": {"agree": 1, "disagree": 0}, "mean_difference": -2.15, "mean_absolute_difference_as_percent_of_the_mean_size": 0.6, "mean_absolute_difference_in_changes_between_members_as_percent_of_their_mean_size": 6.6}}}]}